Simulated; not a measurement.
{"formula": "Sc4Ti2Si3N3", "space_group": "C2/c", "property": "Bader charges", "method": {"name": "r²SCAN, with Bader's analysis of the density", "program": "our DFT code", "known_error": "In our tests on over 100 crystals, our DFT code's and VASP's mean charges of an element differed by 0.01 e in the median, and by about 0.3 e at most, in perchlorates, where our DFT code's match a calculation with all the electrons."}, "notes": ["A Bader charge is not an oxidation state: in a salt it's usually smaller, and in an alloy it also counts how the atoms share the space.", "Our own script averages the atoms' charges, and gives any maximum of the density on a bond between two like atoms of a non-metal or metalloid to those atoms.", "Electrons between the atoms, as in an electride, count as an atom's unless the density has a maximum there."], "values": {"mean_charges_e": {"Sc": 1.61, "Ti": 1.52, "Si": -1.23, "N": -1.94}, "mean_basin_volumes_Å3": {"Sc": 10.2, "Ti": 9.4, "Si": 23.3, "N": 13.2}}, "structure": {"cell": {"a": 9.479, "b": 5.484, "c": 13.4, "beta": 103.69}, "sites": [["Sc", "8f", 0.1158, 0.0794, 0.0966], ["Sc", "8f", 0.2157, 0.0855, 0.4034], ["Ti", "8f", 0.0581, 0.4153, 0.92], ["Si", "4e", 0, 0.8489, 0.25], ["Si", "8f", 0.1331, 0.4512, 0.2493], ["N", "4c", 0.25, 0.25, 0], ["N", "8f", 0.0817, 0.2549, 0.4999]], "relaxed_in": "r²SCAN", "starting_structure": "a calculated one from the Open Quantum Materials Database"}, "ground_state": {"method": "r²SCAN", "program": "our DFT code", "energy_above_hull_meV_per_atom": 132, "magnetic_order": "none"}, "run_times": {"this_property": ["Our DFT code, r²SCAN single point with Bader charges (24 atoms, 300 k-points): 17 s on 16 vCPUs (AMD EPYC)."]}}